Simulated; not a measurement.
{"material": "amorphous SiO₂/largely crystalline HfO₂ with an oxide layer of 50% Sr and 50% Y", "family": "dipole layers between amorphous silica and largely crystalline hafnia", "design": {"dopant": "Sr", "codopant": "Y", "share": 50}, "added_cations_1e14_per_cm2": {"Sr": 3.63, "Y": 3.63}, "method": "Learned potentials made this structure. NEP89 quenched the two films, and PET-MAD relaxed them, and then, with every mass set to 25 u, melted the middle of the stack at 5000 K, held it at 3200 K for 4.5 ps, cooled it to 1400 K in 9 ps and then to 100 K, and relaxed it. r²SCAN at 500 eV (PAW, Γ point, dipole correction) then relaxed it for up to 12 steps, towards 0.12 eV/Å. Atoms tagged 0 stayed where the potentials put them, and those tagged 2 moved as one body. The undoped stacks' and crystalline oxides' values were calculated beforehand in the DFT code, with the same PAW files. A threshold shift is the vacuum step of a blank, which is the same stack with a layer of HfO₂, less this stack's.", "check_against_measurements": "This method missed its check: for six elements, differences between mean shifts were 0.32 V off, where 0.25 was allowed and predicting no change gives 0.44. That supports a large change's direction, and not its size. The other quantities are unchecked. Measured with Sr alone, in other stacks: the most negative of five caps of unknown dose (Kirsch et al., Applied Physics Letters, 2008), whose shifts were 0.25 to 0.6 V in size (Sivasubramani et al., VLSI Symposium 2007). Measured with Y alone, in other stacks: −0.14 V for 0.1 nm of its oxide, and −0.22 V for 0.7 nm (Zheng et al., IEEE Transactions on Electron Devices, 2022).", "limits": "There is no silicon channel, gate metal or fixed charge, and the layer was put at the interface by hand. The potentials have no explicit long-range electrostatics. PET-MAD's energies favour large dipoles more than r²SCAN's do, so it probably exaggerates differences between layers. The slab's free faces can set its gap. The melt's height is fixed by an assumed volume for each oxide, which the added thickness mostly repeats.", "note": "This is one small glass. Its step scatters from glass to glass by 0.6 to 1.2 V, depending on the layer, so only the mean of many is a prediction. A state's shares are as the DFT code divides it among the atoms, and another division would give other shares.", "zero_of_the_shifts": "The blank only adds HfO₂ to HfO₂, which should shift nothing, yet its vacuum step lies 0.26 ± 0.05 V from that of the stack with no layer, for an unknown cause. So the zero of these shifts is unsure by about that much, and those from the blank were mostly more negative than the measured ones.", "threshold_shift_of_all_cells_V": {"mean": -0.611, "standard_error": 0.078, "cells": 128, "mean_from_the_stack_with_no_layer": -0.346}, "r2SCAN": {"vacuum_step_hafnia_less_silica_eV": -1.735, "slab_gap_eV": 3.559, "highest_filled_state_shares": {"Si": 0.03, "O": 0.95, "Hf": 0.0, "Sr": 0.02, "Y": 0.0}, "lowest_empty_state_shares": {"Si": 0.01, "O": 0.45, "Hf": 0.48, "Sr": 0.01, "Y": 0.04}, "threshold_shift_V": -0.357, "largest_force_left_eV_per_angstrom": 0.166, "dopants": {"Sr": {"effective_coordination_number": 4.47, "oxygen_bond_angstrom": 2.481, "share_of_its_oxygens_on_Si": 0.53, "share_of_its_oxygens_on_Hf": 0.47}, "Y": {"effective_coordination_number": 4.32, "oxygen_bond_angstrom": 2.204, "share_of_its_oxygens_on_Si": 0.57, "share_of_its_oxygens_on_Hf": 0.43}}, "Si_O_Si_bridges": 41, "oxygens_on_one_Si": 14, "O_O_bonds": 0}, "structure_from_the_learned_potentials": {"cell_angstrom": [10.5, 10.5, 29.0], "elements": "Si O Si Si Si O O O O Si O O Si O O O O O Si O O Si O O Si Si O Si O Si O O O O Si O O Si O Si O O O Si Si O Si Si Si O Si O O O Si O O O O O O O O Si O O O O O Si O O O Hf Hf Hf Hf Hf Hf O Hf O Hf O O O O O Hf Hf O O O O Hf O O O Hf O O O O O Hf O O O O Hf Hf Hf Hf O O O O O O O O Hf O Hf O O O Hf O O O O Hf O O O O Hf O Hf O O Hf O Sr Sr Y Sr O O O O O O O Y O O O Y Y Sr", "tags": "111101100011101111100011001001100010010001111001001111000110010000110111121221211111212122211222211112121211212212112211112112211122112222221222111111111111111111", "positions_angstrom": [[9.256, 7.653, 13.463], [0.196, 10.32, 11.545], [4.392, 8.098, 9.545], [0.45, 8.961, 12.331], [8.864, 7.868, 6.282], [10.234, 2.356, 11.861], [10.402, 8.872, 13.903], [5.533, 2.681, 6.619], [7.373, 4.471, 5.979], [2.384, 2.802, 8.834], [2.621, 9.004, 15.952], [9.262, 4.138, 10.197], [4.976, 4.382, 11.771], [10.433, 10.126, 8.51], [3.556, 9.455, 9.316], [8.986, 1.174, 9.828], [7.894, 8.549, 10.408], [3.268, 1.668, 9.606], [7.463, 7.619, 9.196], [9.747, 3.645, 5.33], [7.304, 3.575, 8.423], [9.928, 2.061, 5.71], [6.428, 4.646, 12.399], [5.228, 8.167, 16.194], [4.35, 5.27, 8.739], [6.373, 3.944, 7.129], [9.991, 7.679, 11.931], [0.784, 9.171, 7.498], [3.167, 4.187, 8.62], [3.677, 5.299, 14.281], [0.777, 4.75, 11.763], [6.188, 0.344, 5.6], [8.029, 0.079, 7.446], [1.421, 7.861, 8.183], [0.127, 3.61, 10.886], [2.064, 2.247, 7.371], [4.922, 0.519, 7.953], [4.336, 1.432, 12.786], [10.311, 8.581, 6.361], [8.949, 4.845, 6.112], [3.718, 6.763, 8.818], [9.269, 6.196, 14.102], [1.747, 1.041, 20.222], [8.416, 4.652, 8.949], [4.324, 0.43, 9.423], [1.906, 10.106, 6.814], [2.13, 1.106, 6.238], [9.51, 0.962, 11.365], [5.07, 1.144, 6.453], [5.334, 5.141, 7.47], [3.525, 9.064, 12.298], [4.438, 8.162, 11.244], [5.526, 0.332, 10.465], [7.701, 6.011, 9.452], [7.746, 10.481, 5.84], [3.649, 1.097, 5.654], [9.071, 6.394, 5.606], [4.961, 4.92, 10.223], [4.529, 2.803, 11.89], [9.815, 1.931, 7.339], [0.899, 1.515, 5.239], [4.24, 8.824, 13.739], [9.45, 4.824, 7.669], [9.256, 0.728, 8.278], [8.181, 7.773, 7.766], [7.981, 8.925, 5.4], [3.89, 5.298, 12.658], [5.767, 0.826, 13.271], [8.751, 1.072, 5.123], [3.857, 8.272, 15.257], [5.877, 7.958, 8.984], [1.056, 3.109, 9.665], [8.981, 8.964, 19.747], [7.054, 9.127, 23.448], [5.413, 7.372, 18.325], [8.804, 6.543, 22.349], [5.301, 1.291, 22.347], [3.504, 4.984, 19.666], [5.301, 6.541, 22.35], [4.985, 4.607, 14.983], [7.045, 4.827, 19.749], [3.56, 0.983, 18.309], [8.797, 2.29, 18.671], [2.439, 4.388, 14.815], [1.8, 10.422, 23.818], [10.307, 6.107, 18.196], [0.056, 5.134, 21.87], [1.875, 3.734, 19.823], [0.053, 9.13, 23.449], [1.801, 6.541, 22.354], [0.049, 10.384, 21.865], [10.484, 0.813, 18.195], [1.804, 6.196, 20.2], [3.55, 10.379, 21.863], [0.053, 3.878, 23.451], [7.053, 2.404, 22.059], [1.8, 2.728, 23.874], [10.476, 3.362, 18.223], [8.766, 7.382, 18.47], [5.35, 2.112, 16.331], [8.803, 3.717, 20.096], [8.804, 7.979, 23.876], [1.788, 2.031, 16.362], [5.301, 10.42, 23.82], [7.026, 10.1, 19.695], [0.053, 7.66, 22.059], [7.083, 6.162, 18.112], [7.149, 3.406, 18.204], [8.8, 10.42, 23.824], [3.454, 10.202, 19.774], [8.803, 1.292, 22.348], [3.553, 9.127, 23.447], [0.121, 10.145, 19.801], [1.802, 7.981, 23.877], [5.039, 8.974, 19.509], [8.367, 0.44, 15.578], [7.054, 10.377, 21.863], [3.551, 7.654, 22.062], [9.44, 8.358, 16.806], [5.389, 6.302, 20.158], [1.782, 9.121, 19.256], [5.355, 2.242, 18.408], [0.052, 2.412, 22.056], [1.76, 2.259, 18.397], [3.519, 3.49, 17.872], [7.053, 7.654, 22.06], [8.799, 5.17, 23.82], [3.505, 2.874, 15.782], [8.776, 0.977, 20.234], [3.749, 6.301, 18.113], [5.302, 2.728, 23.873], [3.548, 5.127, 21.867], [0.103, 4.882, 19.749], [5.23, 3.761, 19.824], [7.05, 5.128, 21.865], [3.551, 2.405, 22.06], [5.3, 5.169, 23.823], [3.551, 3.876, 23.45], [8.804, 2.728, 23.876], [1.799, 1.293, 22.345], [8.201, 3.598, 14.656], [5.302, 7.979, 23.874], [7.052, 3.876, 23.448], [1.802, 5.171, 23.83], [0.444, 10.385, 15.897], [0.102, 4.131, 14.042], [7.014, 1.846, 14.796], [1.159, 6.564, 9.984], [5.369, 0.962, 20.185], [7.08, 8.695, 18.12], [7.757, 8.244, 13.722], [1.994, 8.483, 12.148], [3.47, 0.172, 12.099], [8.329, 0.61, 12.359], [3.499, 1.85, 14.091], [7.561, 9.091, 15.957], [3.35, 6.753, 14.908], [8.728, 6.248, 20.24], [7.099, 0.917, 18.248], [7.105, 5.284, 14.252], [6.773, 9.759, 11.812], [1.695, 7.326, 17.501]]}, "structure_after_r2SCAN": {"cell_angstrom": [10.5, 10.5, 29.0], "elements": "Si O Si Si Si O O O O Si O O Si O O O O O Si O O Si O O Si Si O Si O Si O O O O Si O O Si O Si O O O Si Si O Si Si Si O Si O O O Si O O O O O O O O Si O O O O O Si O O O Hf Hf Hf Hf Hf Hf O Hf O Hf O O O O O Hf Hf O O O O Hf O O O Hf O O O O O Hf O O O O Hf Hf Hf Hf O O O O O O O O Hf O Hf O O O Hf O O O O Hf O O O O Hf O Hf O O Hf O Sr Sr Y Sr O O O O O O O Y O O O Y Y Sr", "tags": "111101100011101111100011001001100010010001111001001111000110010000110111121221211111212122211222211112121211212212112211112112211122112222221222111111111111111111", "positions_angstrom": [[9.21, 7.549, 13.237], [0.12, 10.232, 11.457], [4.416, 8.096, 9.461], [0.435, 8.801, 12.084], [8.864, 7.868, 6.282], [10.258, 2.286, 11.831], [10.452, 8.655, 13.669], [5.533, 2.681, 6.619], [7.373, 4.471, 5.979], [2.384, 2.802, 8.834], [2.798, 8.731, 15.854], [9.239, 4.077, 10.193], [5.047, 4.324, 11.665], [10.433, 10.126, 8.51], [3.558, 9.44, 9.263], [8.932, 1.14, 9.831], [7.89, 8.547, 10.361], [3.224, 1.644, 9.603], [7.456, 7.599, 9.17], [9.747, 3.645, 5.33], [7.304, 3.575, 8.423], [9.928, 2.061, 5.71], [6.39, 4.779, 12.404], [5.343, 7.658, 15.735], [4.35, 5.27, 8.739], [6.373, 3.944, 7.129], [9.95, 7.544, 11.693], [0.784, 9.171, 7.498], [3.167, 4.187, 8.62], [3.545, 5.109, 14.057], [0.717, 4.723, 11.792], [6.188, 0.344, 5.6], [8.029, 0.079, 7.446], [1.421, 7.861, 8.183], [0.11, 3.583, 10.898], [2.064, 2.247, 7.371], [4.922, 0.519, 7.953], [4.418, 1.348, 12.448], [10.311, 8.581, 6.361], [8.949, 4.845, 6.112], [3.718, 6.763, 8.818], [9.124, 6.118, 13.917], [1.801, 0.34, 19.652], [8.414, 4.64, 8.954], [4.294, 0.42, 9.404], [1.906, 10.106, 6.814], [2.13, 1.106, 6.238], [9.483, 0.921, 11.356], [5.07, 1.144, 6.453], [5.334, 5.141, 7.47], [3.511, 8.994, 12.103], [4.511, 8.108, 11.134], [5.496, 0.348, 10.452], [7.715, 6.005, 9.46], [7.746, 10.481, 5.84], [3.649, 1.097, 5.654], [9.071, 6.394, 5.606], [5.049, 4.932, 10.152], [4.833, 2.708, 11.614], [9.815, 1.931, 7.339], [0.899, 1.515, 5.239], [4.208, 8.767, 13.548], [9.45, 4.824, 7.669], [9.256, 0.728, 8.278], [8.181, 7.773, 7.766], [7.981, 8.925, 5.4], [3.76, 5.022, 12.448], [5.733, 0.686, 13.135], [8.751, 1.072, 5.123], [3.925, 8.022, 14.98], [5.889, 7.954, 8.88], [1.058, 3.174, 9.648], [9.034, 8.24, 19.245], [7.092, 8.421, 22.83], [5.461, 6.686, 17.762], [8.842, 5.837, 21.731], [5.339, 0.586, 21.728], [3.538, 4.343, 19.088], [5.339, 5.835, 21.732], [4.85, 4.461, 14.804], [7.131, 4.094, 19.105], [3.588, 0.366, 17.758], [8.88, 1.537, 17.847], [2.328, 4.259, 14.71], [1.838, 9.716, 23.199], [10.337, 5.463, 17.505], [0.094, 4.429, 21.252], [1.861, 3.083, 19.324], [0.091, 8.424, 22.831], [1.839, 5.836, 21.735], [0.087, 9.678, 21.246], [10.657, 0.194, 17.667], [1.838, 5.54, 19.57], [3.588, 9.673, 21.244], [0.091, 3.172, 22.832], [7.091, 1.699, 21.44], [1.838, 2.022, 23.256], [10.532, 2.726, 17.576], [8.82, 6.73, 17.88], [5.338, 1.72, 15.797], [8.863, 3.018, 19.383], [8.842, 7.273, 23.258], [1.904, 1.629, 15.879], [5.339, 9.714, 23.201], [7.028, 9.403, 19.152], [0.091, 6.954, 21.44], [7.138, 5.462, 17.429], [7.181, 2.64, 17.584], [8.838, 9.715, 23.205], [3.467, 9.511, 19.16], [8.841, 0.586, 21.73], [3.591, 8.422, 22.829], [0.144, 9.439, 19.206], [1.84, 7.276, 23.259], [5.06, 8.294, 18.931], [8.665, 0.602, 15.716], [7.092, 9.672, 21.245], [3.589, 6.948, 21.443], [9.506, 8.048, 16.43], [5.443, 5.618, 19.546], [1.801, 8.419, 18.723], [5.365, 1.587, 17.868], [0.09, 1.706, 21.438], [1.818, 1.643, 17.918], [3.576, 2.912, 17.493], [7.091, 6.948, 21.441], [8.837, 4.464, 23.202], [3.549, 2.638, 15.379], [8.758, 0.291, 19.517], [3.778, 5.67, 17.526], [5.34, 2.022, 23.255], [3.586, 4.421, 21.249], [0.098, 4.214, 19.1], [5.328, 3.086, 19.282], [7.088, 4.422, 21.247], [3.589, 1.699, 21.441], [5.338, 4.463, 23.205], [3.589, 3.17, 22.832], [8.842, 2.023, 23.258], [1.837, 0.588, 21.727], [8.13, 3.536, 14.524], [5.34, 7.273, 23.255], [7.09, 3.17, 22.83], [1.84, 4.465, 23.211], [0.742, 10.086, 15.438], [-0.015, 4.021, 14.04], [7.213, 1.684, 14.468], [1.213, 6.306, 9.768], [5.416, 0.276, 19.606], [7.141, 7.973, 17.645], [7.811, 8.338, 13.536], [1.995, 8.389, 11.892], [3.442, 0.086, 11.88], [8.318, 0.632, 12.414], [3.43, 1.915, 13.575], [7.714, 9.092, 15.835], [3.207, 6.618, 14.513], [8.781, 5.554, 19.602], [6.966, 0.059, 17.548], [6.999, 5.237, 14.344], [6.767, 9.692, 11.749], [1.747, 6.726, 16.897]]}, "run_times": ["melt and quench of 2 cells with the learned potential PET-MAD, 64 runs (162 atoms): 1,998 to 7,492 s each on 4 vCPUs (AMD EPYC, Intel Xeon).", "r²SCAN relaxation, 128 runs (162 atoms): 122 to 1,138 s each on 16 vCPUs (AMD EPYC, Intel Xeon).", "HSE06 single point, 4 runs (162 atoms): 464 to 1,174 s each on 16 vCPUs (AMD EPYC, Intel Xeon)."]}